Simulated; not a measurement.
{"formula": "Y2B3C2", "space_group": "Cmmm", "property": "core-level binding energy in X-ray photoemission", "of": {"line": "B 1s"}, "method": {"name": "HSE06 without the valence electrons' spin–orbit coupling, with a core electron lifted to the Fermi level on one atom in a supercell of 63 atoms, and the valence electrons relaxed (ΔSCF)", "program": "dft", "known_error": "In our tests without moments, this calculation in HSE06 missed 25 measured lines of B to Ti by 0.45 eV on average, mostly on the low side."}, "notes": ["The sites of B are numbered as the structure lists them, and a value without a site is the mean over its atoms.", "The energies are the calculation's own, with no measured line to set their scale. In the supercell, the DFT code's search for a lower state of the electrons was off. Satellites, vibrations and surfaces are left out."], "values": {"binding_energy_from_the_fermi_level_eV": 187.74, "binding_energy_from_the_fermi_level_by_site_eV": {"B1": 187.93, "B2": 187.65}, "counted_from": "the Fermi level"}, "structure": {"cell": {"a": 3.395, "b": 13.7, "c": 3.643}, "sites": [["Y", "4i", 0, 0.1361, 0], ["B", "2c", 0.5, 0, 0.5], ["B", "4j", 0, 0.2829, 0.5], ["C", "4j", 0, 0.3953, 0.5]], "relaxed_in": "r²SCAN", "starting_structure": "a measured one from the Crystallography Open Database"}, "ground_state": {"method": "r²SCAN", "program": "dft", "energy_above_hull_meV_per_atom": 3, "magnetic_order": "none"}, "notes_on_the_results": {"notes": ["The same calculation in plain r²SCAN gives a mean of 188.04 eV. Part of that difference is the core's own, and alike in all of the element's crystals."]}, "run_times": {"this_property": ["HSE06 single point (7 atoms, 324 k-points): 19 s on 16 vCPUs (AMD EPYC).", "HSE06 ΔSCF core-level binding energy from a ground state and a spin-polarised core-hole run, 2 runs (63 atoms, 36 k-points): 18 to 20 min each on 32 vCPUs (Intel Xeon).", "r²SCAN single point (7 atoms, 324 k-points): 7 s on 4 vCPUs (AMD EPYC).", "r²SCAN ΔSCF core-level binding energy from a ground state and a spin-polarised core-hole run, 2 runs (63 atoms, 36 k-points): 76 s to 1.9 min each on 16 vCPUs (AMD EPYC).", "Together these used 21 vCPU-hours."]}}